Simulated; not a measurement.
{"formula": "La2RhAgZn", "space_group": "P2_1/m", "property": "relaxed structure and formation energy", "method": {"name": "r²SCAN", "program": "dft", "known_error": "On alloys and other crystals with few anions or none in our tests, it missed measured formation enthalpies by 0.05 eV per atom and volumes by 1.5% on average. Its competing phases and elements may have used any of our builds. Put on one zero, their energies agreed within 0.13 meV per atom in nine of ten, but about one magnetic run in fifty ended in another state."}, "notes": ["A learned potential took the relaxation's first steps, and DFT finished it. No distortion of lower symmetry was looked for, except any that an order of spins or orbitals brings, so the crystal may be unstable against one.", "The hull is built from a list of measured and predicted phases of these elements, in the same method. Most of those were relaxed by a learned potential and then loosely by DFT, which in a few left the potential's cell as it was.", "In our tests the cohesive energies of 22 transition metals missed by 0.4 eV per atom on average, and a compound carries its elements' errors in proportion.", "The states at the Fermi level are averaged over about 0.1 eV.", "A label such as La1 counts that element's sites, in the structure's order.", "The formation energy is relative to double hcp La, fcc Rh, fcc Ag and hcp Zn.", "Our list of phases has no other structure of this formula, so none was compared."], "values": {"formation_energy_eV_per_atom": -0.509, "energy_above_hull_meV_per_atom": 34, "cohesive_energy_eV_per_atom": 4.04, "band_gap_eV": 0.0, "states_at_fermi_level_per_eV_per_atom": 0.58, "unenhanced_sommerfeld_coefficient_mJ_per_K2_per_mol_of_atoms": 1.36, "density_g_per_cm3": 7.5, "volume_Å3_per_atom": 24.55, "magnetic_order": "none", "dimensions_of_bonding": 3, "is_polar": false, "nearest_neighbours_Å": {"Rh–Zn": 2.55, "Ag–Zn": 2.69, "La–Rh": 2.85}, "neighbours": {"La1": "3 Rh (2 at 2.89 and 1 at 3.52 Å), 3 Ag (2 at 3.23 and 1 at 3.61 Å), 3 Zn (2 at 3.28 and 1 at 3.33 Å) and 3 La (1 at 3.63 and 2 at 3.94 Å)", "La2": "3 Rh (2 at 2.85 and 1 at 2.99 Å), 3 Ag (2 at 3.31 and 1 at 3.45 Å), 3 Zn (2 at 3.55 and 1 at 3.61 Å) and 5 La (1 at 3.63, 2 at 3.92 and 2 at 3.94 Å)", "Rh": "1 Zn at 2.55 Å, 6 La (5 at 2.85 to 2.99 and 1 at 3.52 Å) and 2 Rh at 3.02 Å", "Ag": "3 Zn (2 at 2.69 and 1 at 2.96 Å) and 6 La at 3.23 to 3.61 Å", "Zn": "1 Rh at 2.55 Å, 3 Ag (2 at 2.69 and 1 at 2.96 Å), 2 Zn at 3.24 Å and 6 La at 3.28 to 3.61 Å [distorted cuboctahedron]"}, "lowest_mixture_of_other_formulas": [{"formula": "La2RhAg", "space_group": "P2_1/m", "share_of_atoms": 0.4, "formation_energy_eV_per_atom": -0.565, "structure_is_by_analogy": true}, {"formula": "LaAgZn", "space_group": "Imm2", "share_of_atoms": 0.3, "formation_energy_eV_per_atom": -0.352, "structure_is_by_analogy": true}, {"formula": "LaRhZn", "space_group": "Pnma", "share_of_atoms": 0.3, "formation_energy_eV_per_atom": -0.704, "structure_is_from": "the Materials Project"}], "energy_above_that_mixture_meV_per_atom": 34}, "structure": {"cell": {"a": 7.711, "b": 4.281, "c": 7.872, "beta": 109.18}, "sites": [["La", "2e", 0.1345, 0.25, 0.3543], ["La", "2e", 0.2767, 0.25, 0.958], ["Rh", "2e", 0.8721, 0.25, 0.8939], ["Ag", "2e", 0.6612, 0.25, 0.3383], ["Zn", "2e", 0.5504, 0.25, 0.6639]], "relaxed_in": "r²SCAN", "before_relaxation": {"source": "a calculated one from the Alexandria database", "space_group": "P2_1/m", "cell": {"a": 7.778, "b": 4.299, "c": 7.868, "beta": 109.46}, "sites": [["La", "2e", 0.1291, 0.25, 0.3543], ["La", "2e", 0.2797, 0.25, 0.9624], ["Rh", "2e", 0.8756, 0.25, 0.8938], ["Ag", "2e", 0.6666, 0.25, 0.3352], ["Zn", "2e", 0.5509, 0.25, 0.6601]]}}, "notes_on_the_results": {"notes": ["No lower state came from starting with parallel or opposed spins."]}, "run_times": {"relaxation_and_ground_state": ["The learned potential PET-MAD, first guess at the structure, which DFT may not use (10 atoms): 9 s on 4 vCPUs (AMD EPYC).", "r²SCAN single point, 3 runs (10 atoms): from 16 s (128 k-points, light settings) to 17 s (140 k-points, light settings) on 4 vCPUs (AMD EPYC), summing to 50 s.", "r²SCAN single point, 9 runs: from 10 s (10 atoms, 140 k-points, spin-polarised, light settings) to 32 s (20 atoms, 4×4×4 k-mesh, spin-polarised, light settings) on 16 vCPUs (AMD EPYC), summing to 2.5 min.", "r²SCAN relaxation (10 atoms, 150 k-points, 7 steps): 24 s on 16 vCPUs (AMD EPYC).", "r²SCAN single point with band energies (10 atoms, 180 k-points, bands at 272 k-points): 28 s on 16 vCPUs (AMD EPYC).", "Together these used 58 vCPU-minutes."]}}